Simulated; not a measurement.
{"formula": "LiYbSb", "space_group": "Pnma", "property": "optical response and colour of a metal", "method": {"name": "r²SCAN", "program": "dft", "known_error": "In our tests on 21 metals, its reflectance near 633 nm missed the measured one by 4 percentage points in the median, but by 19 to 28 in copper, TiN and AuAl₂, and in an earlier test by 38 in VN."}, "notes": ["The spectrum is that of independent particles, without local fields or spin–orbit coupling. The free electrons' damping isn't calculated, but taken as 0.1 eV. The transitions between bands are smeared by 0.1 eV, and their lifetimes, which would smooth peaks and dips, are left out.", "A reflectance is a flat surface's at normal incidence, and the colour is that of its mirror reflection in daylight. They and ε are means over polarisations. The film is free-standing and has that mean ε, and the sunlight is AM1.5G. The sphere is far smaller than the wavelength, and a value for a range is a mean over photon energy.", "Correlation, which makes the electrons of a narrow f band heavier, is left out, so the real plasma energies are probably lower. r²SCAN misplaces the f levels of Yb, so the transitions from or to them are unreliable.", "The remaining notes are on the crystal's structure and ground state.", "r²SCAN binds trivalent Yb too weakly, by about 0.6 eV for each Yb atom beyond its usual error, and divalent YbCl₂ by 0.4, in our tests against measurement."], "caution": "Some of these results are doubtful; see the notes after them.", "structure": {"cell": {"a": 7.495, "b": 4.609, "c": 8.221}, "sites": [["Li", "4c", 0.1583, 0.25, 0.0741], ["Yb", "4c", 0.009, 0.25, 0.7072], ["Sb", "4c", 0.267, 0.25, 0.4033]], "relaxed_in": "r²SCAN", "starting_structure": "a calculated one from the Materials Project"}, "values": {"unscreened_plasma_energy_of_free_electrons_eV": null, "polarisation_of_plasmon_and_onset": "none, as they are those of the mean ε", "lowest_plasmon_eV": null, "interband_onset_eV": null, "reflectance_percent": {"450 nm": 39, "550 nm": 34, "633 nm": 31, "650 nm": 30}, "permittivity_at_633_nm": {"ε1": 11, "ε2": 3.6}, "interband_ε2": {"0.5 eV": 11, "0.75 eV": 9.7, "1 eV": 6.3, "1.25 eV": 5.9, "1.5 eV": 4.1, "2 eV": 3.7, "3 eV": 15, "5 eV": 8.9}, "colour_CIELAB": {"L*": 65, "a*": -1, "b*": -7, "C*": 7}, "sunlight_absorbed_by_an_opaque_piece_percent": 67, "daylight_through_a_10_nm_film_percent": 50, "width_of_hyperbolic_range_eV": 0.0, "absorption_of_a_small_sphere_in_water_um2_per_um3": {"400 to 700 nm": 5.3, "700 to 1350 nm": 4.2}, "mean_interband_ε2_from_800_to_2500_nm": 7.2}, "ground_state": {"method": "r²SCAN", "program": "dft", "energy_above_hull_meV_per_atom": 0, "magnetic_order": "none"}, "notes_on_the_results": {"notes": ["In this method it is a semimetal, whose few free carriers depend on how the Fermi level is smeared. Their plasma energy comes out about 1.0 eV (0.8 along a, 1.2 along b and 1.0 along c), which is too rough to count as a value, and the plasmon gets none either.", "Up to 8 eV, the mean ε₂ of the transitions between bands has a local peak of 19 at 3.2 eV. It is already over 1 at 0.3 eV, the lowest energy that is looked at, so no onset is given.", "At 633 nm, depending on the polarisation, it reflects 32% along a, 31% along b and 29% along c, a contrast of 2 points by the unrounded values.", "Between 0.5 and 5 eV, a small sphere of it in water absorbs with its most prominent peak at 1.36 eV, where its cross-section for each volume is 4.9 μm² per μm³ and ε is 7.4 + 5.8i for the polarisation that absorbs most. By 5 eV that cross-section has risen further, to 59. The sphere's plasmon needs ε₁ near −3.5 and a small ε₂.", "From 4.40 eV to 4.81 eV, ε₁ is negative for one polarisation and positive for another, and that is the widest of several such stretches. But to count as hyperbolic it has to be larger in size than ε₂ in both, and no such range is 0.05 eV wide. Within that stretch it comes nearest at 4.51 eV, where ε is 1.8 + 12i along a, 1.1 + 11i along b and −1.7 + 12i along c.", "The remaining notes are on the crystal's structure and ground state.", "r²SCAN puts ytterbium's filled 4f states too high, which often closes a gap. In that functional the crystal's electrons nearly fill whole bands, so the real one may well be a semiconductor.", "Spin–orbit coupling takes the ground state's density of states at the Fermi level from 0.26 to 5.15 per eV per atom. So large a change may come from a sharp peak, and is then unreliable."]}, "run_times": {"this_property": ["r²SCAN single point with independent-particle optics (12 atoms, 224 k-points, 100 empty bands): 73 min on 4 vCPUs (AMD EPYC)."]}}